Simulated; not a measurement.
{"formula": "TaFe4Co", "space_group": "F-43m", "property": "electric field gradients and quadrupole couplings", "method": {"name": "r²SCAN", "program": "dft", "known_error": "In our tests on 74 crystals, none a known magnet or with a U, 83 quadrupole couplings lay typically 10% from the measured ones, but small ones can be far off, and in four salts with nearly degenerate d orbitals Fe's Mössbauer splittings were mostly 1.6 to 3 times too large."}, "notes": ["The gradients are for atoms at rest. Vzz is the tensor's principal value of largest size.", "Spin–orbit coupling is left out, which can move the gradients at and beside Ta. In our tests it moved some heavy elements' by next to nothing, and Bi's in Bi₂Se₃ by over half.", "The gradients are those of the magnetic state, whose order, uneven filling of the orbitals or slight distortion can give a site a gradient or an asymmetry that the structure's symmetry forbids. Where it makes a site's atoms differ, the largest is given.", "The remaining notes are on the crystal's structure and ground state.", "r²SCAN puts the magnetic metals Cr, Fe and Co too low in energy beside many of their compounds, so one that has been made can seem unstable, most of all where that element is among its competing phases.", "r²SCAN can give a metal moments that are too large, or that the real one lacks, and can choose the wrong order."], "structure": {"cell": {"a": 6.697}, "sites": [["Ta", "4a", 0, 0, 0], ["Fe", "16e", 0.6249, 0.6249, 0.6249], ["Co", "4c", 0.25, 0.25, 0.25]], "relaxed_in": "r²SCAN", "starting_structure": "a calculated one from the Alexandria database"}, "values": {"sites": {"Ta": {"Vzz_1e21_V_per_m2": 0.0}, "Fe": {"Vzz_1e21_V_per_m2": -5.85, "asymmetry": 0.0, "Vzz_axis": "along ⟨111⟩"}, "Co": {"Vzz_1e21_V_per_m2": 0.0}}}, "ground_state": {"method": "r²SCAN", "program": "dft", "energy_above_hull_meV_per_atom": 159, "magnetic_order": "ferrimagnetic"}, "notes_on_the_results": {"notes": ["Among the atoms of Fe, Vzz lies along 4 different directions.", "By Löwdin's projections, Fe's d orbitals hold 6.82 electrons, and dxy + dx²−y² − (dxz + dyz)/2 − dz² is −0.09, with z along the axis of Vzz. These counts move charge from anions to cations, so they compare only between sites with like neighbours, and to about 0.03 electron. A positive imbalance makes Vzz more positive, but uneven p orbitals, which aren't counted, often outweigh it."]}, "run_times": {"this_property": ["r²SCAN single point with electric field gradients, 2 runs (6 atoms, spin-polarised): 1.9 min (14×14×14 k-mesh) and 3.0 min (17×17×17 k-mesh) on 4 vCPUs (Intel Xeon).", "r²SCAN single point (6 atoms, 11×11×11 k-mesh, spin-polarised): 85 s on 4 vCPUs (Intel Xeon).", "Together these used 25 vCPU-minutes."]}}